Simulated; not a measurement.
{"series": "Ions by the loss of OMe from Si(OMe)3X, in the gas", "what_changes": "the ligand X", "about": "These values are gathered from the members' own records, and the series may have further members that aren't given here. A pair of members is compared in the methods that have both. The methods disagree on it if two put it in opposite orders, each by more than any stated margin, and it's otherwise too close to tell if one is within that margin. Signs are counted likewise. A percentage is null where the mean size is within the margin. Agreement between methods doesn't show that they're right.", "quantities": [{"quantity": "the threshold at 0 K of dissociative attachment, with the electron on what is lost, in eV", "methods_and_checks": ["A threshold is the least energy that an electron has to bring for the parts at rest, with no barrier or resonance calculated, and a negative one means that the step gives out energy. Single points in PySCF, in a triple-zeta basis with diffuse functions (quadruple zeta for CCSD(T)), on ωB97X-D3(BJ) structures, with a shared spin–orbit shift and, unless the value is vertical, zero-point energy. A member may never have been made. Each ion has the lowest form that any start reached. Other isomers weren't searched for, and may lie lower. Thresholds of attachment aren't checked against measurements."], "members": [{"member": "e⁻ + Si(allyl)(OMe)3 → Si(allyl)(OMe)2 + OCH3⁻ (X = allyl, allyl)", "ωB97M-V": 3.56, "PBE0-D3(BJ)": 3.32, "r²SCAN-D4": 3.28, "B2GP-PLYP-D3(BJ)": 3.64}, {"member": "e⁻ + SiH(OMe)3 → SiH(OMe)2 + OCH3⁻ (X = H)", "ωB97M-V": 3.75, "PBE0-D3(BJ)": 3.52, "r²SCAN-D4": 3.47, "B2GP-PLYP-D3(BJ)": 3.69, "CCSD(T)": 3.76}, {"member": "e⁻ + SiMe(OMe)3 → SiMe(OMe)2 + OCH3⁻ (X = Me)", "ωB97M-V": 3.82, "PBE0-D3(BJ)": 3.56, "r²SCAN-D4": 3.51, "B2GP-PLYP-D3(BJ)": 3.74, "CCSD(T)": 3.8}, {"member": "e⁻ + SiEt(OMe)3 → SiEt(OMe)2 + OCH3⁻ (X = Et)", "ωB97M-V": 3.8, "PBE0-D3(BJ)": 3.55, "r²SCAN-D4": 3.49, "B2GP-PLYP-D3(BJ)": 3.73, "CCSD(T)": 3.79}, {"member": "e⁻ + Si(nPr)(OMe)3 → Si(nPr)(OMe)2 + OCH3⁻ (X = nPr, propyl)", "ωB97M-V": 3.8, "PBE0-D3(BJ)": 3.56, "r²SCAN-D4": 3.49, "B2GP-PLYP-D3(BJ)": 3.73, "CCSD(T)": 3.79}, {"member": "e⁻ + Si(CH2tBu)(OMe)3 → Si(CH2tBu)(OMe)2 + OCH3⁻ (X = CH2tBu, neopentyl)", "ωB97M-V": 3.82, "PBE0-D3(BJ)": 3.56, "r²SCAN-D4": 3.51, "B2GP-PLYP-D3(BJ)": 3.73}, {"member": "e⁻ + Si(CH2SiMe3)(OMe)3 → Si(CH2SiMe3)(OMe)2 + OCH3⁻ (X = CH2SiMe3, trimethylsilylmethyl)", "ωB97M-V": 3.8, "PBE0-D3(BJ)": 3.54, "r²SCAN-D4": 3.48, "B2GP-PLYP-D3(BJ)": 3.72}, {"member": "e⁻ + Si(CH2Ph)(OMe)3 → Si(CH2Ph)(OMe)2 + OCH3⁻ (X = CH2Ph, benzyl)", "ωB97M-V": 3.81, "PBE0-D3(BJ)": 3.55, "r²SCAN-D4": 3.49, "B2GP-PLYP-D3(BJ)": 3.72}, {"member": "e⁻ + SiPh(OMe)3 → SiPh(OMe)2 + OCH3⁻ (X = Ph)", "ωB97M-V": 3.83, "PBE0-D3(BJ)": 3.56, "r²SCAN-D4": 3.5, "B2GP-PLYP-D3(BJ)": 3.75}, {"member": "e⁻ + Si(GeH3)(OMe)3 → Si(GeH3)(OMe)2 + OCH3⁻ (X = GeH3, germyl)", "ωB97M-V": 3.59, "PBE0-D3(BJ)": 3.37, "r²SCAN-D4": 3.32, "B2GP-PLYP-D3(BJ)": 3.55}, {"member": "e⁻ + SiF(OMe)3 → SiF(OMe)2 + OCH3⁻ (X = F)", "ωB97M-V": 3.89, "PBE0-D3(BJ)": 3.65, "r²SCAN-D4": 3.59, "B2GP-PLYP-D3(BJ)": 3.81, "CCSD(T)": 3.89}, {"member": "e⁻ + SiCl(OMe)3 → SiCl(OMe)2 + OCH3⁻ (X = Cl)", "ωB97M-V": 3.8, "PBE0-D3(BJ)": 3.56, "r²SCAN-D4": 3.49, "B2GP-PLYP-D3(BJ)": 3.73, "CCSD(T)": 3.8}, {"member": "e⁻ + SiBr(OMe)3 → SiBr(OMe)2 + OCH3⁻ (X = Br)", "ωB97M-V": 3.74, "PBE0-D3(BJ)": 3.49, "r²SCAN-D4": 3.43, "B2GP-PLYP-D3(BJ)": 3.66, "CCSD(T)": 3.75}, {"member": "e⁻ + SiI(OMe)3 → SiI(OMe)2 + OCH3⁻ (X = I)", "ωB97M-V": 3.66, "PBE0-D3(BJ)": 3.42, "r²SCAN-D4": 3.35, "B2GP-PLYP-D3(BJ)": 3.59, "CCSD(T)": 3.65}, {"member": "e⁻ + Si(NH2)(OMe)3 → Si(NH2)(OMe)2 + OCH3⁻ (X = NH2, amido)", "ωB97M-V": 3.86, "PBE0-D3(BJ)": 3.6, "r²SCAN-D4": 3.53, "B2GP-PLYP-D3(BJ)": 3.77, "CCSD(T)": 3.84}, {"member": "e⁻ + Si(NMe2)(OMe)3 → Si(NMe2)(OMe)2 + OCH3⁻ (X = NMe2, dimethylamido)", "ωB97M-V": 3.83, "PBE0-D3(BJ)": 3.57, "r²SCAN-D4": 3.49, "B2GP-PLYP-D3(BJ)": 3.74}, {"member": "e⁻ + Si(NEtMe)(OMe)3 → Si(NEtMe)(OMe)2 + OCH3⁻ (X = NEtMe, ethylmethylamido)", "ωB97M-V": 3.83, "PBE0-D3(BJ)": 3.58, "r²SCAN-D4": 3.5, "B2GP-PLYP-D3(BJ)": 3.75}, {"member": "e⁻ + Si(NEt2)(OMe)3 → Si(NEt2)(OMe)2 + OCH3⁻ (X = NEt2, diethylamido)", "ωB97M-V": 3.84, "PBE0-D3(BJ)": 3.58, "r²SCAN-D4": 3.5, "B2GP-PLYP-D3(BJ)": 3.75}, {"member": "e⁻ + Si(OH)(OMe)3 → Si(OH)(OMe)2 + OCH3⁻ (X = OH, hydroxo)", "ωB97M-V": 3.88, "PBE0-D3(BJ)": 3.63, "r²SCAN-D4": 3.56, "B2GP-PLYP-D3(BJ)": 3.81, "CCSD(T)": 3.88}, {"member": "e⁻ + Si(OMe)4 → Si(OMe)3 + OCH3⁻ (X = OMe, methoxo)", "ωB97M-V": 3.89, "PBE0-D3(BJ)": 3.64, "r²SCAN-D4": 3.57, "B2GP-PLYP-D3(BJ)": 3.81, "CCSD(T)": 3.88}, {"member": "e⁻ + Si(OMe)3(OEt) → Si(OMe)2(OEt) + OCH3⁻ (X = OEt, ethoxo)", "ωB97M-V": 3.9, "PBE0-D3(BJ)": 3.65, "r²SCAN-D4": 3.57, "B2GP-PLYP-D3(BJ)": 3.82}, {"member": "e⁻ + Si(OMe)3(OiPr) → Si(OMe)2(OiPr) + OCH3⁻ (X = OiPr, isopropoxo)", "ωB97M-V": 3.9, "PBE0-D3(BJ)": 3.65, "r²SCAN-D4": 3.57, "B2GP-PLYP-D3(BJ)": 3.82}, {"member": "e⁻ + Si(OMe)3(OtBu) → Si(OMe)2(OtBu) + OCH3⁻ (X = OtBu, tert-butoxo)", "ωB97M-V": 3.92, "PBE0-D3(BJ)": 3.65, "r²SCAN-D4": 3.58, "B2GP-PLYP-D3(BJ)": 3.83}, {"member": "e⁻ + Si(OMe)3(OCH2CF3) → Si(OMe)2(OCH2CF3) + OCH3⁻ (X = OCH2CF3, 2,2,2-trifluoroethoxo)", "ωB97M-V": 3.91, "PBE0-D3(BJ)": 3.67, "r²SCAN-D4": 3.6, "B2GP-PLYP-D3(BJ)": 3.84}, {"member": "e⁻ + Si(OMe)3(OPh) → Si(OMe)2(OPh) + OCH3⁻ (X = OPh, phenoxo)", "ωB97M-V": 3.9, "PBE0-D3(BJ)": 3.65, "r²SCAN-D4": 3.58, "B2GP-PLYP-D3(BJ)": 3.82}, {"member": "e⁻ + Si(OMe)3(StBu) → Si(OMe)2(StBu) + OCH3⁻ (X = StBu, tert-butanethiolato)", "ωB97M-V": 3.75, "PBE0-D3(BJ)": 3.48, "r²SCAN-D4": 3.42, "B2GP-PLYP-D3(BJ)": 3.66}, {"member": "e⁻ + Si(OMe)3(O2CH) → Si(OMe)2(O2CH) + OCH3⁻ (X = O2CH, formato)", "ωB97M-V": 3.52, "PBE0-D3(BJ)": 3.36, "r²SCAN-D4": 3.31, "B2GP-PLYP-D3(BJ)": 3.56}, {"member": "e⁻ + Si(OMe)3(OAc) → Si(OMe)2(OAc) + OCH3⁻ (X = OAc, acetato)", "ωB97M-V": 3.51, "PBE0-D3(BJ)": 3.33, "r²SCAN-D4": 3.28, "B2GP-PLYP-D3(BJ)": 3.53}, {"member": "e⁻ + Si(OMe)3(acac) → Si(OMe)2(acac) + OCH3⁻ (X = acac, acetylacetonato)", "ωB97M-V": 1.56, "PBE0-D3(BJ)": 1.38, "r²SCAN-D4": 1.38, "B2GP-PLYP-D3(BJ)": 1.56}, {"member": "e⁻ + Si(OMe)3(Me-amd) → Si(OMe)2(Me-amd) + OCH3⁻ (X = Me-amd, N,N'-dimethylacetamidinato)", "ωB97M-V": 3.25, "PBE0-D3(BJ)": 3.03, "r²SCAN-D4": 3.04, "B2GP-PLYP-D3(BJ)": 3.25}, {"member": "e⁻ + Si(OMe)3(dmae) → Si(OMe)2(dmae) + OCH3⁻ (X = dmae, 2-dimethylaminoethoxo)", "ωB97M-V": 3.72, "PBE0-D3(BJ)": 3.44, "r²SCAN-D4": 3.36, "B2GP-PLYP-D3(BJ)": 3.65}, {"member": "e⁻ + Si(OMe)3(dmp) → Si(OMe)2(dmp) + OCH3⁻ (X = dmp, 3-dimethylaminopropyl)", "ωB97M-V": 3.69, "PBE0-D3(BJ)": 3.4, "r²SCAN-D4": 3.34, "B2GP-PLYP-D3(BJ)": 3.6}], "agreement": {"margin": 0.05, "all methods": {"on_each_member's_sign": {"agree": 32, "disagree": 0}, "on_each_pair's_order": {"agree": 338, "disagree": 0, "too_close_to_tell": 158}}, "PBE0-D3(BJ) against ωB97M-V": {"on_each_member's_sign": {"agree": 32, "disagree": 0}, "on_each_pair's_order": {"agree": 356, "disagree": 0, "too_close_to_tell": 140}, "mean_difference": -0.245, "mean_absolute_difference_as_percent_of_the_mean_size": 6.6, "mean_absolute_difference_in_changes_between_members_as_percent_of_their_mean_size": 10.1}, "r²SCAN-D4 against ωB97M-V": {"on_each_member's_sign": {"agree": 32, "disagree": 0}, "on_each_pair's_order": {"agree": 348, "disagree": 0, "too_close_to_tell": 148}, "mean_difference": -0.305, "mean_absolute_difference_as_percent_of_the_mean_size": 8.2, "mean_absolute_difference_in_changes_between_members_as_percent_of_their_mean_size": 15.1}, "B2GP-PLYP-D3(BJ) against ωB97M-V": {"on_each_member's_sign": {"agree": 32, "disagree": 0}, "on_each_pair's_order": {"agree": 352, "disagree": 0, "too_close_to_tell": 144}, "mean_difference": -0.0616, "mean_absolute_difference_as_percent_of_the_mean_size": 1.9, "mean_absolute_difference_in_changes_between_members_as_percent_of_their_mean_size": 13.5}, "CCSD(T) against ωB97M-V": {"on_each_member's_sign": {"agree": 11, "disagree": 0}, "on_each_pair's_order": {"agree": 30, "disagree": 0, "too_close_to_tell": 25}, "mean_difference": -0.00545, "mean_absolute_difference_as_percent_of_the_mean_size": 0.2, "mean_absolute_difference_in_changes_between_members_as_percent_of_their_mean_size": 14.5}}}, {"quantity": "the threshold at 0 K of dissociative ionisation, in eV", "methods_and_checks": ["A threshold is the least energy that an electron has to bring for the parts at rest, with no barrier or resonance calculated, and a negative one means that the step gives out energy. Single points in PySCF, in a triple-zeta basis with diffuse functions (quadruple zeta for CCSD(T)), on ωB97X-D3(BJ) structures, with a shared spin–orbit shift and, unless the value is vertical, zero-point energy. A member may never have been made. Each ion has the lowest form that any start reached. Other isomers weren't searched for, and may lie lower. The check that follows covers only the members that are marked as within it. On 16 measured thresholds of dissociative ionisation (of halomethanes, three hydrides and three carbonyls), ωB97M-V is off by a mean of 0.25 eV (2.1%), which passes the limit of 3% that was set beforehand, as do its trends."], "members": [{"member": "e⁻ + Si(allyl)(OMe)3 → Si(allyl)(OMe)2⁺ (rearranged) + OCH3 + 2 e⁻ (X = allyl, allyl)", "note": "Si(allyl)(OMe)2⁺ has 1 stretched or broken Si–C bond (3.00 Å). So this value isn't comparable with an intact ion's.", "ωB97M-V": 11.03, "PBE0-D3(BJ)": 10.9, "r²SCAN-D4": 10.89, "B2GP-PLYP-D3(BJ)": 11.07}, {"member": "e⁻ + SiH(OMe)3 → SiH(OMe)2⁺ + OCH3 + 2 e⁻ (X = H)", "ωB97M-V": 11.45, "PBE0-D3(BJ)": 11.35, "r²SCAN-D4": 11.35, "B2GP-PLYP-D3(BJ)": 11.45, "CCSD(T)": 11.62}, {"member": "e⁻ + SiMe(OMe)3 → SiMe(OMe)2⁺ + OCH3 + 2 e⁻ (X = Me)", "ωB97M-V": 11.08, "PBE0-D3(BJ)": 10.94, "r²SCAN-D4": 10.95, "B2GP-PLYP-D3(BJ)": 11.09, "CCSD(T)": 11.26}, {"member": "e⁻ + SiEt(OMe)3 → SiEt(OMe)2⁺ + OCH3 + 2 e⁻ (X = Et)", "ωB97M-V": 11.0, "PBE0-D3(BJ)": 10.85, "r²SCAN-D4": 10.86, "B2GP-PLYP-D3(BJ)": 11.01, "CCSD(T)": 11.18}, {"member": "e⁻ + Si(nPr)(OMe)3 → Si(nPr)(OMe)2⁺ + OCH3 + 2 e⁻ (X = nPr, propyl)", "ωB97M-V": 10.89, "PBE0-D3(BJ)": 10.75, "r²SCAN-D4": 10.76, "B2GP-PLYP-D3(BJ)": 10.93, "CCSD(T)": 11.09}, {"member": "e⁻ + Si(CH2tBu)(OMe)3 → Si(CH2tBu)(OMe)2⁺ + OCH3 + 2 e⁻ (X = CH2tBu, neopentyl)", "ωB97M-V": 10.78, "PBE0-D3(BJ)": 10.62, "r²SCAN-D4": 10.63, "B2GP-PLYP-D3(BJ)": 10.81}, {"member": "e⁻ + Si(CH2SiMe3)(OMe)3 → Si(CH2SiMe3)(OMe)2⁺ + OCH3 + 2 e⁻ (X = CH2SiMe3, trimethylsilylmethyl)", "ωB97M-V": 10.69, "PBE0-D3(BJ)": 10.52, "r²SCAN-D4": 10.53, "B2GP-PLYP-D3(BJ)": 10.72}, {"member": "e⁻ + Si(CH2Ph)(OMe)3 → Si(CH2Ph)(OMe)2⁺ + OCH3 + 2 e⁻ (X = CH2Ph, benzyl)", "ωB97M-V": 10.95, "PBE0-D3(BJ)": 10.8, "r²SCAN-D4": 10.81, "B2GP-PLYP-D3(BJ)": 10.96}, {"member": "e⁻ + SiPh(OMe)3 → SiPh(OMe)2⁺ + OCH3 + 2 e⁻ (X = Ph)", "ωB97M-V": 10.84, "PBE0-D3(BJ)": 10.67, "r²SCAN-D4": 10.67, "B2GP-PLYP-D3(BJ)": 10.84}, {"member": "e⁻ + Si(GeH3)(OMe)3 → Si(GeH3)(OMe)2⁺ + OCH3 + 2 e⁻ (X = GeH3, germyl)", "ωB97M-V": 10.91, "PBE0-D3(BJ)": 10.79, "r²SCAN-D4": 10.82, "B2GP-PLYP-D3(BJ)": 10.93}, {"member": "e⁻ + SiF(OMe)3 → SiF(OMe)2⁺ + OCH3 + 2 e⁻ (X = F)", "ωB97M-V": 12.12, "PBE0-D3(BJ)": 12.01, "r²SCAN-D4": 11.99, "B2GP-PLYP-D3(BJ)": 12.12, "CCSD(T)": 12.27}, {"member": "e⁻ + SiCl(OMe)3 → SiCl(OMe)2⁺ + OCH3 + 2 e⁻ (X = Cl)", "ωB97M-V": 11.82, "PBE0-D3(BJ)": 11.7, "r²SCAN-D4": 11.68, "B2GP-PLYP-D3(BJ)": 11.82, "CCSD(T)": 11.97}, {"member": "e⁻ + SiBr(OMe)3 → SiBr(OMe)2⁺ + OCH3 + 2 e⁻ (X = Br)", "ωB97M-V": 11.73, "PBE0-D3(BJ)": 11.6, "r²SCAN-D4": 11.58, "B2GP-PLYP-D3(BJ)": 11.72, "CCSD(T)": 11.87}, {"member": "e⁻ + SiI(OMe)3 → SiI(OMe)2⁺ + OCH3 + 2 e⁻ (X = I)", "ωB97M-V": 11.57, "PBE0-D3(BJ)": 11.43, "r²SCAN-D4": 11.4, "B2GP-PLYP-D3(BJ)": 11.54, "CCSD(T)": 11.68}, {"member": "e⁻ + Si(NH2)(OMe)3 → Si(NH2)(OMe)2⁺ + OCH3 + 2 e⁻ (X = NH2, amido)", "ωB97M-V": 11.01, "PBE0-D3(BJ)": 10.88, "r²SCAN-D4": 10.87, "B2GP-PLYP-D3(BJ)": 11.01, "CCSD(T)": 11.17}, {"member": "e⁻ + Si(NMe2)(OMe)3 → Si(NMe2)(OMe)2⁺ + OCH3 + 2 e⁻ (X = NMe2, dimethylamido)", "ωB97M-V": 10.8, "PBE0-D3(BJ)": 10.66, "r²SCAN-D4": 10.65, "B2GP-PLYP-D3(BJ)": 10.77}, {"member": "e⁻ + Si(NEtMe)(OMe)3 → Si(NEtMe)(OMe)2⁺ + OCH3 + 2 e⁻ (X = NEtMe, ethylmethylamido)", "ωB97M-V": 10.75, "PBE0-D3(BJ)": 10.6, "r²SCAN-D4": 10.58, "B2GP-PLYP-D3(BJ)": 10.72}, {"member": "e⁻ + Si(NEt2)(OMe)3 → Si(NEt2)(OMe)2⁺ + OCH3 + 2 e⁻ (X = NEt2, diethylamido)", "ωB97M-V": 10.69, "PBE0-D3(BJ)": 10.53, "r²SCAN-D4": 10.52, "B2GP-PLYP-D3(BJ)": 10.65}, {"member": "e⁻ + Si(OH)(OMe)3 → Si(OH)(OMe)2⁺ + OCH3 + 2 e⁻ (X = OH, hydroxo)", "ωB97M-V": 11.49, "PBE0-D3(BJ)": 11.37, "r²SCAN-D4": 11.36, "B2GP-PLYP-D3(BJ)": 11.49, "CCSD(T)": 11.65}, {"member": "e⁻ + Si(OMe)4 → Si(OMe)3⁺ + OCH3 + 2 e⁻ (X = OMe, methoxo)", "ωB97M-V": 11.3, "PBE0-D3(BJ)": 11.18, "r²SCAN-D4": 11.17, "B2GP-PLYP-D3(BJ)": 11.29, "CCSD(T)": 11.45}, {"member": "e⁻ + Si(OMe)3(OEt) → Si(OMe)2(OEt)⁺ + OCH3 + 2 e⁻ (X = OEt, ethoxo)", "ωB97M-V": 11.22, "PBE0-D3(BJ)": 11.09, "r²SCAN-D4": 11.07, "B2GP-PLYP-D3(BJ)": 11.2}, {"member": "e⁻ + Si(OMe)3(OiPr) → Si(OMe)2(OiPr)⁺ + OCH3 + 2 e⁻ (X = OiPr, isopropoxo)", "ωB97M-V": 11.15, "PBE0-D3(BJ)": 11.01, "r²SCAN-D4": 10.99, "B2GP-PLYP-D3(BJ)": 11.13}, {"member": "e⁻ + Si(OMe)3(OtBu) → Si(OMe)2(OtBu)⁺ + OCH3 + 2 e⁻ (X = OtBu, tert-butoxo)", "ωB97M-V": 11.06, "PBE0-D3(BJ)": 10.92, "r²SCAN-D4": 10.9, "B2GP-PLYP-D3(BJ)": 11.04}, {"member": "e⁻ + Si(OMe)3(OPh) → Si(OMe)2(OPh)⁺ + OCH3 + 2 e⁻ (X = OPh, phenoxo)", "ωB97M-V": 11.4, "PBE0-D3(BJ)": 11.29, "r²SCAN-D4": 11.27, "B2GP-PLYP-D3(BJ)": 11.4}, {"member": "e⁻ + Si(OMe)3(StBu) → Si(OMe)2(StBu)⁺ + OCH3 + 2 e⁻ (X = StBu, tert-butanethiolato)", "ωB97M-V": 10.86, "PBE0-D3(BJ)": 10.68, "r²SCAN-D4": 10.65, "B2GP-PLYP-D3(BJ)": 10.83}, {"member": "e⁻ + Si(OMe)3(O2CH) → Si(OMe)2(O2CH)⁺ + OCH3 + 2 e⁻ (X = O2CH, formato)", "ωB97M-V": 10.9, "PBE0-D3(BJ)": 10.78, "r²SCAN-D4": 10.8, "B2GP-PLYP-D3(BJ)": 11.0}, {"member": "e⁻ + Si(OMe)3(OAc) → Si(OMe)2(OAc)⁺ + OCH3 + 2 e⁻ (X = OAc, acetato)", "ωB97M-V": 10.43, "PBE0-D3(BJ)": 10.28, "r²SCAN-D4": 10.3, "B2GP-PLYP-D3(BJ)": 10.53}, {"member": "e⁻ + Si(OMe)3(acac) → Si(OMe)2(acac)⁺ + OCH3 + 2 e⁻ (X = acac, acetylacetonato)", "ωB97M-V": 8.51, "PBE0-D3(BJ)": 8.32, "r²SCAN-D4": 8.36, "B2GP-PLYP-D3(BJ)": 8.49}, {"member": "e⁻ + Si(OMe)3(Me-amd) → Si(OMe)2(Me-amd)⁺ + OCH3 + 2 e⁻ (X = Me-amd, N,N'-dimethylacetamidinato)", "ωB97M-V": 8.96, "PBE0-D3(BJ)": 8.74, "r²SCAN-D4": 8.81, "B2GP-PLYP-D3(BJ)": 8.97}, {"member": "e⁻ + Si(OMe)3(dmae) → Si(OMe)2(dmae)⁺ + OCH3 + 2 e⁻ (X = dmae, 2-dimethylaminoethoxo)", "ωB97M-V": 8.93, "PBE0-D3(BJ)": 8.77, "r²SCAN-D4": 8.81, "B2GP-PLYP-D3(BJ)": 8.91}, {"member": "e⁻ + Si(OMe)3(dmp) → Si(OMe)2(dmp)⁺ + OCH3 + 2 e⁻ (X = dmp, 3-dimethylaminopropyl)", "ωB97M-V": 8.65, "PBE0-D3(BJ)": 8.48, "r²SCAN-D4": 8.53, "B2GP-PLYP-D3(BJ)": 8.63}], "agreement": {"margin": 0.05, "all methods": {"on_each_member's_sign": {"agree": 31, "disagree": 0}, "on_each_pair's_order": {"agree": 423, "disagree": 0, "too_close_to_tell": 42}}, "PBE0-D3(BJ) against ωB97M-V": {"on_each_member's_sign": {"agree": 31, "disagree": 0}, "on_each_pair's_order": {"agree": 436, "disagree": 0, "too_close_to_tell": 29}, "mean_difference": -0.144, "mean_absolute_difference_as_percent_of_the_mean_size": 1.3, "mean_absolute_difference_in_changes_between_members_as_percent_of_their_mean_size": 3.3}, "r²SCAN-D4 against ωB97M-V": {"on_each_member's_sign": {"agree": 31, "disagree": 0}, "on_each_pair's_order": {"agree": 428, "disagree": 0, "too_close_to_tell": 37}, "mean_difference": -0.142, "mean_absolute_difference_as_percent_of_the_mean_size": 1.3, "mean_absolute_difference_in_changes_between_members_as_percent_of_their_mean_size": 3.0}, "B2GP-PLYP-D3(BJ) against ωB97M-V": {"on_each_member's_sign": {"agree": 31, "disagree": 0}, "on_each_pair's_order": {"agree": 427, "disagree": 0, "too_close_to_tell": 38}, "mean_difference": 0.00323, "mean_absolute_difference_as_percent_of_the_mean_size": 0.2, "mean_absolute_difference_in_changes_between_members_as_percent_of_their_mean_size": 3.9}, "CCSD(T) against ωB97M-V": {"on_each_member's_sign": {"agree": 11, "disagree": 0}, "on_each_pair's_order": {"agree": 52, "disagree": 0, "too_close_to_tell": 3}, "mean_difference": 0.159, "mean_absolute_difference_as_percent_of_the_mean_size": 1.4, "mean_absolute_difference_in_changes_between_members_as_percent_of_their_mean_size": 5.9}}}, {"quantity": "the threshold at 0 K of dissociative attachment, with the electron on what remains, in eV", "methods_and_checks": ["A threshold is the least energy that an electron has to bring for the parts at rest, with no barrier or resonance calculated, and a negative one means that the step gives out energy. Single points in PySCF, in a triple-zeta basis with diffuse functions (quadruple zeta for CCSD(T)), on ωB97X-D3(BJ) structures, with a shared spin–orbit shift and, unless the value is vertical, zero-point energy. A member may never have been made. Each ion has the lowest form that any start reached. Other isomers weren't searched for, and may lie lower. Thresholds of attachment aren't checked against measurements."], "members": [{"member": "e⁻ + Si(allyl)(OMe)3 → Si(allyl)(OMe)2⁻ (rearranged) + OCH3 (X = allyl, allyl)", "note": "Si(allyl)(OMe)2⁻ has 2 stretched or broken Si–C bonds (2.88, 3.83 Å). So this value isn't comparable with an intact ion's.", "ωB97M-V": 3.8, "PBE0-D3(BJ)": 3.68, "r²SCAN-D4": 3.67, "B2GP-PLYP-D3(BJ)": 3.97}, {"member": "e⁻ + SiH(OMe)3 → SiH(OMe)2⁻ + OCH3 (X = H)", "ωB97M-V": 3.84, "PBE0-D3(BJ)": 3.72, "r²SCAN-D4": 3.75, "B2GP-PLYP-D3(BJ)": 4.04, "CCSD(T)": 4.01}, {"member": "e⁻ + SiMe(OMe)3 → SiMe(OMe)2⁻ + OCH3 (X = Me)", "ωB97M-V": 4.04, "PBE0-D3(BJ)": 3.93, "r²SCAN-D4": 3.95, "B2GP-PLYP-D3(BJ)": 4.21, "CCSD(T)": 4.17}, {"member": "e⁻ + SiEt(OMe)3 → SiEt(OMe)2⁻ + OCH3 (X = Et)", "ωB97M-V": 3.99, "PBE0-D3(BJ)": 3.88, "r²SCAN-D4": 3.9, "B2GP-PLYP-D3(BJ)": 4.16, "CCSD(T)": 4.12}, {"member": "e⁻ + Si(nPr)(OMe)3 → Si(nPr)(OMe)2⁻ + OCH3 (X = nPr, propyl)", "ωB97M-V": 3.97, "PBE0-D3(BJ)": 3.86, "r²SCAN-D4": 3.87, "B2GP-PLYP-D3(BJ)": 4.14, "CCSD(T)": 4.09}, {"member": "e⁻ + Si(CH2tBu)(OMe)3 → Si(CH2tBu)(OMe)2⁻ + OCH3 (X = CH2tBu, neopentyl)", "ωB97M-V": 3.93, "PBE0-D3(BJ)": 3.81, "r²SCAN-D4": 3.82, "B2GP-PLYP-D3(BJ)": 4.09}, {"member": "e⁻ + Si(CH2SiMe3)(OMe)3 → Si(CH2SiMe3)(OMe)2⁻ + OCH3 (X = CH2SiMe3, trimethylsilylmethyl)", "ωB97M-V": 3.87, "PBE0-D3(BJ)": 3.76, "r²SCAN-D4": 3.77, "B2GP-PLYP-D3(BJ)": 4.03}, {"member": "e⁻ + Si(CH2Ph)(OMe)3 → Si(CH2Ph)(OMe)2⁻ + OCH3 (X = CH2Ph, benzyl)", "ωB97M-V": 3.74, "PBE0-D3(BJ)": 3.6, "r²SCAN-D4": 3.58, "B2GP-PLYP-D3(BJ)": 3.89}, {"member": "e⁻ + SiPh(OMe)3 → SiPh(OMe)2⁻ + OCH3 (X = Ph)", "ωB97M-V": 3.72, "PBE0-D3(BJ)": 3.6, "r²SCAN-D4": 3.6, "B2GP-PLYP-D3(BJ)": 3.88}, {"member": "e⁻ + Si(GeH3)(OMe)3 → Si(GeH3)(OMe)2⁻ + OCH3 (X = GeH3, germyl)", "ωB97M-V": 3.3, "PBE0-D3(BJ)": 3.19, "r²SCAN-D4": 3.2, "B2GP-PLYP-D3(BJ)": 3.5}, {"member": "e⁻ + SiF(OMe)3 → SiF(OMe)2⁻ + OCH3 (X = F)", "ωB97M-V": 3.52, "PBE0-D3(BJ)": 3.45, "r²SCAN-D4": 3.49, "B2GP-PLYP-D3(BJ)": 3.73, "CCSD(T)": 3.73}, {"member": "e⁻ + SiCl(OMe)3 → SiCl(OMe)2⁻ + OCH3 (X = Cl)", "ωB97M-V": 3.09, "PBE0-D3(BJ)": 3.02, "r²SCAN-D4": 3.06, "B2GP-PLYP-D3(BJ)": 3.28, "CCSD(T)": 3.29}, {"member": "e⁻ + SiBr(OMe)3 → SiBr(OMe)2⁻ + OCH3 (X = Br)", "ωB97M-V": 2.88, "PBE0-D3(BJ)": 2.81, "r²SCAN-D4": 2.84, "B2GP-PLYP-D3(BJ)": 3.06, "CCSD(T)": 3.07}, {"member": "e⁻ + SiI(OMe)3 → SiI(OMe)2⁻ + OCH3 (X = I)", "ωB97M-V": 2.62, "PBE0-D3(BJ)": 2.56, "r²SCAN-D4": 2.59, "B2GP-PLYP-D3(BJ)": 2.81, "CCSD(T)": 2.8}, {"member": "e⁻ + Si(NH2)(OMe)3 → Si(NH2)(OMe)2⁻ + OCH3 (X = NH2, amido)", "ωB97M-V": 3.99, "PBE0-D3(BJ)": 3.89, "r²SCAN-D4": 3.91, "B2GP-PLYP-D3(BJ)": 4.17, "CCSD(T)": 4.14}, {"member": "e⁻ + Si(NMe2)(OMe)3 → Si(NMe2)(OMe)2⁻ + OCH3 (X = NMe2, dimethylamido)", "ωB97M-V": 3.9, "PBE0-D3(BJ)": 3.78, "r²SCAN-D4": 3.78, "B2GP-PLYP-D3(BJ)": 4.08}, {"member": "e⁻ + Si(NEtMe)(OMe)3 → Si(NEtMe)(OMe)2⁻ + OCH3 (X = NEtMe, ethylmethylamido)", "ωB97M-V": 3.89, "PBE0-D3(BJ)": 3.77, "r²SCAN-D4": 3.76, "B2GP-PLYP-D3(BJ)": 4.06}, {"member": "e⁻ + Si(NEt2)(OMe)3 → Si(NEt2)(OMe)2⁻ + OCH3 (X = NEt2, diethylamido)", "ωB97M-V": 3.87, "PBE0-D3(BJ)": 3.75, "r²SCAN-D4": 3.74, "B2GP-PLYP-D3(BJ)": 4.04}, {"member": "e⁻ + Si(OH)(OMe)3 → Si(OH)(OMe)2⁻ + OCH3 (X = OH, hydroxo)", "ωB97M-V": 3.81, "PBE0-D3(BJ)": 3.72, "r²SCAN-D4": 3.76, "B2GP-PLYP-D3(BJ)": 4.01, "CCSD(T)": 3.99}, {"member": "e⁻ + Si(OMe)4 → Si(OMe)3⁻ + OCH3 (X = OMe, methoxo)", "ωB97M-V": 3.82, "PBE0-D3(BJ)": 3.71, "r²SCAN-D4": 3.73, "B2GP-PLYP-D3(BJ)": 4.02, "CCSD(T)": 3.99}, {"member": "e⁻ + Si(OMe)3(OEt) → Si(OMe)2(OEt)⁻ + OCH3 (X = OEt, ethoxo)", "ωB97M-V": 3.81, "PBE0-D3(BJ)": 3.71, "r²SCAN-D4": 3.72, "B2GP-PLYP-D3(BJ)": 4.01}, {"member": "e⁻ + Si(OMe)3(OiPr) → Si(OMe)2(OiPr)⁻ + OCH3 (X = OiPr, isopropoxo)", "ωB97M-V": 3.79, "PBE0-D3(BJ)": 3.69, "r²SCAN-D4": 3.7, "B2GP-PLYP-D3(BJ)": 3.98}, {"member": "e⁻ + Si(OMe)3(OtBu) → Si(OMe)2(OtBu)⁻ + OCH3 (X = OtBu, tert-butoxo)", "ωB97M-V": 3.87, "PBE0-D3(BJ)": 3.76, "r²SCAN-D4": 3.77, "B2GP-PLYP-D3(BJ)": 4.06}, {"member": "e⁻ + Si(OMe)3(OPh) → Si(OMe)2(OPh)⁻ + OCH3 (X = OPh, phenoxo)", "ωB97M-V": 3.4, "PBE0-D3(BJ)": 3.28, "r²SCAN-D4": 3.29, "B2GP-PLYP-D3(BJ)": 3.57}, {"member": "e⁻ + Si(OMe)3(StBu) → Si(OMe)2(StBu)⁻ + OCH3 (X = StBu, tert-butanethiolato)", "ωB97M-V": 3.34, "PBE0-D3(BJ)": 3.23, "r²SCAN-D4": 3.26, "B2GP-PLYP-D3(BJ)": 3.51}, {"member": "e⁻ + Si(OMe)3(O2CH) → Si(OMe)2(O2CH)⁻ (rearranged) + OCH3 (X = O2CH, formato)", "note": "Si(OMe)2(O2CH)⁻ has 1 stretched or broken Si–O bond (3.93 Å). So this value isn't comparable with an intact ion's.", "ωB97M-V": 3.17, "PBE0-D3(BJ)": 3.05, "r²SCAN-D4": 3.11, "B2GP-PLYP-D3(BJ)": 3.35}, {"member": "e⁻ + Si(OMe)3(OAc) → Si(OMe)2(OAc)⁻ (rearranged) + OCH3 (X = OAc, acetato)", "note": "Si(OMe)2(OAc)⁻ has 1 stretched or broken Si–O bond (3.97 Å). So this value isn't comparable with an intact ion's.", "ωB97M-V": 3.33, "PBE0-D3(BJ)": 3.21, "r²SCAN-D4": 3.26, "B2GP-PLYP-D3(BJ)": 3.51}, {"member": "e⁻ + Si(OMe)3(acac) → Si(OMe)2(acac)⁻ (rearranged) + OCH3 (X = acac, acetylacetonato)", "note": "Si(OMe)2(acac)⁻ has 1 new Si–C contact at a bonding distance (1.89 Å). So this value isn't comparable with an intact ion's.", "ωB97M-V": 2.54, "PBE0-D3(BJ)": 2.42, "r²SCAN-D4": 2.47, "B2GP-PLYP-D3(BJ)": 2.66}, {"member": "e⁻ + Si(OMe)3(Me-amd) → Si(OMe)2(Me-amd)⁻ (rearranged) + OCH3 (X = Me-amd, N,N'-dimethylacetamidinato)", "note": "Si(OMe)2(Me-amd)⁻ has 1 stretched or broken Si–N bond (4.03 Å). So this value isn't comparable with an intact ion's.", "ωB97M-V": 3.82, "PBE0-D3(BJ)": 3.72, "r²SCAN-D4": 3.72, "B2GP-PLYP-D3(BJ)": 3.98}, {"member": "e⁻ + Si(OMe)3(dmae) → Si(OMe)2(dmae)⁻ (rearranged) + OCH3 (X = dmae, 2-dimethylaminoethoxo)", "note": "Si(OMe)2(dmae)⁻ has 1 stretched or broken Si–N bond (4.32 Å). So this value isn't comparable with an intact ion's.", "ωB97M-V": 3.79, "PBE0-D3(BJ)": 3.68, "r²SCAN-D4": 3.7, "B2GP-PLYP-D3(BJ)": 3.98}, {"member": "e⁻ + Si(OMe)3(dmp) → Si(OMe)2(dmp)⁻ (rearranged) + OCH3 (X = dmp, 3-dimethylaminopropyl)", "note": "Si(OMe)2(dmp)⁻ has 1 stretched or broken Si–N bond (4.69 Å). So this value isn't comparable with an intact ion's.", "ωB97M-V": 3.98, "PBE0-D3(BJ)": 3.84, "r²SCAN-D4": 3.84, "B2GP-PLYP-D3(BJ)": 4.13}], "agreement": {"margin": 0.05, "all methods": {"on_each_member's_sign": {"agree": 31, "disagree": 0}, "on_each_pair's_order": {"agree": 374, "disagree": 0, "too_close_to_tell": 91}}, "PBE0-D3(BJ) against ωB97M-V": {"on_each_member's_sign": {"agree": 31, "disagree": 0}, "on_each_pair's_order": {"agree": 387, "disagree": 0, "too_close_to_tell": 78}, "mean_difference": -0.108, "mean_absolute_difference_as_percent_of_the_mean_size": 3.0, "mean_absolute_difference_in_changes_between_members_as_percent_of_their_mean_size": 4.7}, "r²SCAN-D4 against ωB97M-V": {"on_each_member's_sign": {"agree": 31, "disagree": 0}, "on_each_pair's_order": {"agree": 379, "disagree": 0, "too_close_to_tell": 86}, "mean_difference": -0.091, "mean_absolute_difference_as_percent_of_the_mean_size": 2.5, "mean_absolute_difference_in_changes_between_members_as_percent_of_their_mean_size": 8.8}, "B2GP-PLYP-D3(BJ) against ωB97M-V": {"on_each_member's_sign": {"agree": 31, "disagree": 0}, "on_each_pair's_order": {"agree": 383, "disagree": 0, "too_close_to_tell": 82}, "mean_difference": 0.177, "mean_absolute_difference_as_percent_of_the_mean_size": 4.9, "mean_absolute_difference_in_changes_between_members_as_percent_of_their_mean_size": 5.0}, "CCSD(T) against ωB97M-V": {"on_each_member's_sign": {"agree": 11, "disagree": 0}, "on_each_pair's_order": {"agree": 47, "disagree": 0, "too_close_to_tell": 8}, "mean_difference": 0.166, "mean_absolute_difference_as_percent_of_the_mean_size": 4.6, "mean_absolute_difference_in_changes_between_members_as_percent_of_their_mean_size": 6.5}}}]}